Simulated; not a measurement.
{"formula": "Hg3BeS4", "space_group": "I-42m", "property": "surface energy and band edges", "of": {"face": "(0 0 1)", "termination": "half a plane of Hg, with 2 S at 1.57 Å beneath it as cut"}, "method": {"name": "r²SCAN on a slab, with HSE06 for the band edges that are marked so", "program": "dft", "known_error": "In our tests on ten faces, ionisation energies were on average 0.4 eV off in HSE06 and 0.8 in r²SCAN, and up to 1.1 and 1.7 too low (MgO), and seven faces' affinities 0.3 and 0.4 eV off on average, and up to 0.9 and 1.2; the surface energy is untested."}, "notes": ["The cut leaves half of one plane on each side, and a face that ends in a whole plane can have very different values.", "The cut breaks 12.5 Hg–S (2.56 Å) bonds per nm², for the two new faces together.", "The slab is bare and stoichiometric. A learned potential (PET-OMat) chose its cut and starting positions, from which r²SCAN relaxed it, with its middle held. A reconstruction may have been missed.", "The values leave out spin–orbit coupling."], "caution": "Some of these results are doubtful; see the notes after them.", "structure": {"cell": {"a": 5.661, "c": 11.19}, "sites": [["Hg", "2a", 0, 0, 0], ["Hg", "4d", 0, 0.5, 0.25], ["Be", "2b", 0, 0, 0.5], ["S", "8i", 0.2164, 0.2164, 0.39]], "relaxed_in": "r²SCAN", "starting_structure": "a calculated one from the Open Quantum Materials Database", "slab": {"atoms": 32, "thickness_A": 22.4, "surface_cell": {"a": 5.66, "b": 5.66, "gamma": 90.0}}}, "values": {"surface_energy_J_per_m2": 0.29, "ionisation_energy_eV": 5.63, "electron_affinity_eV": 4.83, "ionisation_energy_hse06_eV": 5.95, "electron_affinity_hse06_eV": 4.57, "gap_at_face_eV": 0.79, "tensile_surface_stress_averaged_over_directions_N_per_m": 0.0, "outer_atoms_move_out_from_slab_middle_A": {"Hg": -1.13}}, "ground_state": {"method": "r²SCAN", "program": "dft", "energy_above_hull_meV_per_atom": 50, "magnetic_order": "none"}, "notes_on_the_results": {"notes": ["Relaxing moves Hg atoms by up to 1.1 Å, so the values are of a face that has rearranged, and may no longer end as it was cut.", "The remaining notes are on the crystal's structure and ground state.", "Without spin–orbit coupling, a narrow gap in r²SCAN of a compound of Sb, Te, Hg or Tl can be too wide as well as too narrow."]}, "run_times": {"this_property": ["The learned potential PET-OMat, first guess at the structure, which DFT may not use (8 atoms): 10 s on 4 vCPUs (AMD EPYC).", "The learned potential PET-OMat, screening and relaxations of candidate slabs, 3 runs (at most 128 atoms): from 64 s (1 face) to 8.1 min (12 faces) on 16 vCPUs, summing to 10 min.", "r²SCAN relaxation in a fixed cell, 2 runs (cell with vacuum): 58 s (24 atoms, 16 k-points, 4 steps) and 2.9 min (48 atoms, 8 k-points, 6 steps) on 4 vCPUs (Intel Xeon 6975P-C).", "r²SCAN relaxation in a fixed cell, 4 runs (cell with vacuum): from 17 s (24 atoms, 16 k-points, 5 steps) to 97 s (72 atoms, 8 k-points, 7 steps) on 16 vCPUs (AMD EPYC), summing to 2.9 min.", "r²SCAN single point, 7 runs: from 11 s (8 atoms, 225 k-points) to 62 s (48 atoms, 10 k-points, cell with vacuum) on 4 vCPUs, summing to 3.5 min.", "r²SCAN single point, 10 runs: from 15 s (24 atoms, 25 k-points, cell with vacuum) to 4.3 min (80 atoms, 40 k-points, cell with vacuum) on 16 vCPUs (AMD EPYC), summing to 11 min.", "r²SCAN single point with band energies, 3 runs (cell with vacuum): from 36 s (32 atoms, 25 k-points, bands at 28 k-points) to 2.4 min (72 atoms, 10 k-points, bands at 18 k-points) on 16 vCPUs (AMD EPYC), summing to 3.6 min.", "r²SCAN single point with band energies, 2 runs (8 atoms, bands at 1 k-point): 6 s (75 k-points) and 11 s (5×5×5 k-mesh) on 4 vCPUs (AMD EPYC).", "HSE06 single point with band energies (8 atoms, 75 k-points, bands at 3 k-points): 21 s on 16 vCPUs (AMD EPYC).", "HSE06 single point, 3 runs (cell with vacuum): from 46 s (24 atoms, 9 k-points) to 3.0 min (48 atoms, 6 k-points) on 16 vCPUs (AMD EPYC), summing to 4.7 min.", "Together these used 9.2 vCPU-hours.", "These runs were for 4 cuts of its faces together."]}}